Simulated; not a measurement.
{"formula": "Rh5SnSi", "space_group": "P4/mmm", "property": "electric field gradients and quadrupole couplings", "method": {"name": "r²SCAN", "program": "dft", "known_error": "In our tests on 74 crystals, 83 quadrupole couplings of various elements lay typically 10% from the measured ones, and within 25% four times in five, though small ones can be far off."}, "notes": ["The gradients are for atoms at rest. Vzz is the tensor's principal value of largest size. A site's number counts its element's sites in the structure's order.", "Spin–orbit coupling is left out, which can move the gradients at and beside Sn. In our tests it moved some heavy elements' by next to nothing, and Bi's in Bi₂Se₃ by over half."], "caution": "Some of these results are doubtful; see the notes after them.", "values": {"sites": {"Rh1": {"Vzz_1e21_V_per_m2": -6.02, "asymmetry": 0.0, "Vzz_axis": "along c"}, "Rh2": {"Vzz_1e21_V_per_m2": 2.05, "asymmetry": 0.91, "Vzz_axis": "along c (towards a neighbouring Rh)"}, "Sn": {"Vzz_1e21_V_per_m2": -1.76, "asymmetry": 0.0}, "Si": {"Vzz_1e21_V_per_m2": 1.17, "asymmetry": 0.0}}}, "structure": {"cell": {"a": 4.014, "c": 6.461}, "sites": [["Rh", "1a", 0, 0, 0], ["Rh", "4i", 0, 0.5, 0.2907], ["Sn", "1c", 0.5, 0.5, 0], ["Si", "1b", 0, 0, 0.5]], "relaxed_in": "r²SCAN", "starting_structure": "a calculated one from the Alexandria database"}, "ground_state": {"method": "r²SCAN", "program": "dft", "energy_above_hull_meV_per_atom": 86, "magnetic_order": "none"}, "notes_on_the_results": {"notes": ["By Löwdin's projections, Rh1's d orbitals hold 8.34 electrons, and dxy + dx²−y² − (dxz + dyz)/2 − dz² is −0.11, with z along the axis of Vzz; Rh2's d orbitals hold 8.36 electrons, and dxy + dx²−y² − (dxz + dyz)/2 − dz² is +0.05, with z along the axis of Vzz. These counts move charge from anions to cations, so they compare only between sites with like neighbours, and to about 0.03 electron. A positive imbalance makes Vzz more positive, but uneven p orbitals, which aren't counted, often outweigh it.", "At Sn and Si, a coarser mesh of k-points may change the gradient by up to a quarter, or by 0.04 × 10²¹ V/m² where it is small.", "Where the asymmetry is near 1, Vzz's sign and axis say little."]}, "run_times": {"this_property": ["r²SCAN single point with electric field gradients (7 atoms, 3,600 k-points): 7 s on 16 vCPUs (AMD EPYC).", "r²SCAN single point with electric field gradients (7 atoms, 1,694 k-points): 24 s on 4 vCPUs (Intel Xeon).", "r²SCAN single point (7 atoms, 810 k-points): 21 s on 4 vCPUs (Intel Xeon).", "Together these used 4.9 vCPU-minutes."]}}